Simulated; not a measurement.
{"material": "β-Al₀.₅Ga₁.₅O₃/β-Al₁.₂₅In₀.₂₅Ga₀.₅O₃ on β-Al₁.₂₅In₀.₂₅Ga₀.₅O₃(−201)", "family": "junctions of β-Ga₂O₃'s alloys", "design": {"substrate": "beta-Al1.25In0.25Ga0.5O3", "face": "-201", "first": "beta-Al0.5Ga1.5O3", "second": "beta-Al1.25In0.25Ga0.5O3"}, "junction": "β-Al₀.₅Ga₁.₅O₃/β-Al₁.₂₅In₀.₂₅Ga₀.₅O₃ on β-Al₁.₂₅In₀.₂₅Ga₀.₅O₃(−201)", "structure": "β-gallia", "substrate": "β-Al₁.₂₅In₀.₂₅Ga₀.₅O₃", "face": "(−201)", "method": {"program": "dft", "version": "0.2.0 for most permittivities and relaxations of superlattices", "settings": "PAW at 520 eV. Each layer is relaxed in r²SCAN as a strained bulk crystal. Its band edges are those of a dielectric-dependent hybrid, which is PBE0 with its share of exact exchange set once to the inverse of the layer's electronic permittivity in r²SCAN. r²SCAN adds the shifts from a finer k-mesh and from spin–orbit coupling. The potentials at the atoms of an r²SCAN superlattice line up the two layers, whose middles are held while the interfaces relax, and the barriers are the mean of its two interfaces'."}, "check_against_measurements": {"summary": "The barrier for electrons was compared with 10 measured junctions of β-(Al,Ga)₂O₃ on β-Ga₂O₃ (Bhuiyan et al., 2020, 2021 and 2023; Wakabayashi et al., 2018), each a valence offset from photoemission plus measured gaps, with up to 52% Al, which was rounded to eighths. Its mean error was 0.07 eV in a value and 0.12 eV in a change between two junctions, but nine of the ten come from one laboratory and are uncertain by 0.15 to 0.2 eV, and four are on (100), which isn't offered here since its calculated value depends by up to 0.2 eV on where the alloy's cell is cut. The barrier for holes, on which the type of alignment rests, failed its check, and the face's effect, alloys with In or more Al, other substrates and the gaps are unchecked.", "properties": {"barrier for electrons": {"bar": "met", "least_change_taken_as_resolved": "0.2 eV"}}, "failed": {"barrier for holes": "an error in a change of 0.133 eV, against a bar of 0.06 and 0.125 for predicting no change"}}, "warnings": "An alloy is one small ordered cell, the interfaces are undoped, and the atoms don't vibrate. Whether a layer could be grown, or would relax its strain, separate or take another structure, is untested.", "definitions": "The barrier for electrons is the second layer's conduction edge less the first's, and that for holes is the first's valence edge less the second's. Of the four methods, the last is the result, and the only one that the check against measurements speaks of. The substrate only sets the lattice in the plane. Strain is positive under tension, against a lattice that in an alloy is interpolated linearly between calculated ones.", "barriers_from_the_first_layer_into_the_second_eV": {"r²SCAN": {"electrons": 0.406, "holes": -0.115}, "HSE06": {"electrons": 0.348, "holes": -0.091}, "dielectric-dependent hybrid": {"electrons": 0.42, "holes": 0.059}, "that hybrid with spin–orbit coupling": {"electrons": 0.42, "holes": 0.058}}, "calculated_alignment": "between straddling and staggered, as one barrier is under 0.1 eV", "layers": [{"material": "β-Al₀.₅Ga₁.₅O₃", "is_an_ordered_model_of_an_alloy": true, "strains_along_the_cell_vectors_in_the_plane_percent": [0.36, -0.07], "principal_strains_in_the_plane_percent": [-0.07, 0.36], "strain_along_the_growth_percent": -0.17, "mean_bonds_A": {"Al–O": 1.942, "Ga–O": 1.991, "Ga–O in tetrahedra": 1.844}, "electronic_permittivity_r2scan": 3.56, "share_of_exact_exchange": 0.281, "orbitals_of_the_edges_r2scan": {"valence": {"O 2p": 0.984, "Ga 3d": 0.011}, "conduction": {"O 2s": 0.307, "O 2p": 0.046, "Al 3s": 0.075, "Ga 4s": 0.56, "Ga 4p": 0.012}}, "gap_eV": {"r²SCAN": 3.351, "HSE06": 4.483, "dielectric-dependent hybrid": 5.534, "that hybrid with spin–orbit coupling": 5.535}, "structure_before_relaxing_A": {"symbols": ["O", "O", "O", "O", "O", "O", "O", "O", "O", "O", "O", "O", "Al", "Ga", "Al", "Ga", "Ga", "Ga", "Ga", "Ga"], "cell": [[14.651088, 0.0, 0.0], [0.0, 3.005, 0.0], [3.395325, 0.0, 4.647832]], "positions": [[3.271424, 0.0, 1.008579], [10.596968, 1.5025, 1.008579], [12.98063, 0.0, 1.022523], [5.655086, 1.5025, 1.022523], [8.166701, 0.0, 1.231675], [15.492245, 1.5025, 1.231675], [9.879713, 0.0, 3.416156], [2.554169, 1.5025, 3.416156], [5.065783, 0.0, 3.625309], [12.391328, 1.5025, 3.625309], [14.77499, 0.0, 3.639252], [7.449446, 1.5025, 3.639252], [5.001742, 0.0, 0.027887], [12.327286, 1.5025, 0.027887], [13.044672, 0.0, 4.619945], [5.719128, 1.5025, 4.619945], [14.639691, 0.0, 1.789415], [7.314147, 1.5025, 1.789415], [3.406723, 0.0, 2.858416], [10.732267, 1.5025, 2.858416]]}, "structure_after_relaxing_A": {"symbols": ["O", "O", "O", "O", "O", "O", "O", "O", "O", "O", "O", "O", "Al", "Ga", "Al", "Ga", "Ga", "Ga", "Ga", "Ga"], "cell": [[14.651088, 0.0, 0.0], [0.0, 3.005, 0.0], [3.412394, 0.0, 4.643964]], "positions": [[3.351406, 0.0, 0.984702], [10.549781, 1.5025, 1.005979], [12.964207, -0.0, 1.038994], [5.672717, 1.5025, 0.96142], [8.205158, 0.0, 1.191939], [15.511802, 1.5025, 1.222441], [9.858324, -0.0, 3.452025], [2.551681, 1.5025, 3.421522], [5.099276, -0.0, 3.60497], [12.390766, 1.5025, 3.682544], [14.712077, -0.0, 3.659261], [7.513702, 1.5025, 3.637985], [5.025661, 0.0, 0.001116], [12.294865, 1.5025, 0.021634], [13.037822, -0.0, 4.642848], [5.768618, 1.5025, 4.622329], [14.628962, -0.0, 1.798452], [7.321994, 1.5025, 1.771875], [3.434521, -0.0, 2.845512], [10.741488, 1.5025, 2.872089]]}}, {"material": "β-Al₁.₂₅In₀.₂₅Ga₀.₅O₃", "is_an_ordered_model_of_an_alloy": true, "strains_along_the_cell_vectors_in_the_plane_percent": [0.0, 0.0], "principal_strains_in_the_plane_percent": [-0.0, 0.0], "strain_along_the_growth_percent": 0.03, "mean_bonds_A": {"In–O": 2.126, "Al–O": 1.95, "Al–O in tetrahedra": 1.782, "Ga–O in tetrahedra": 1.837}, "electronic_permittivity_r2scan": 3.31, "share_of_exact_exchange": 0.302, "orbitals_of_the_edges_r2scan": {"valence": {"O 2p": 0.978, "Al 3p": 0.013}, "conduction": {"O 2s": 0.278, "O 2p": 0.115, "In 5s": 0.178, "In 5p": 0.007, "Al 3s": 0.152, "Al 3p": 0.015, "Ga 4s": 0.251}}, "gap_eV": {"r²SCAN": 3.642, "HSE06": 4.74, "dielectric-dependent hybrid": 6.012, "that hybrid with spin–orbit coupling": 6.013}, "structure_before_relaxing_A": {"symbols": ["O", "O", "O", "O", "O", "O", "O", "O", "O", "O", "O", "O", "In", "Al", "Al", "Al", "Al", "Ga", "Al", "Ga"], "cell": [[14.651088, 0.0, 0.0], [0.0, 3.005, 0.0], [3.392068, 0.0, 4.634212]], "positions": [[3.270717, 0.0, 1.005624], [10.596261, 1.5025, 1.005624], [12.979914, 0.0, 1.019527], [5.65437, 1.5025, 1.019527], [8.165838, 0.0, 1.228066], [15.491382, 1.5025, 1.228066], [9.877318, 0.0, 3.406146], [2.551774, 1.5025, 3.406146], [5.063242, 0.0, 3.614686], [12.388787, 1.5025, 3.614686], [14.772439, 0.0, 3.628588], [7.446895, 1.5025, 3.628588], [5.001722, 0.0, 0.027805], [12.327267, 1.5025, 0.027805], [13.041434, 0.0, 4.606407], [5.715889, 1.5025, 4.606407], [14.638437, 0.0, 1.784172], [7.312892, 1.5025, 1.784172], [3.40472, 0.0, 2.850041], [10.730264, 1.5025, 2.850041]]}, "structure_after_relaxing_A": {"symbols": ["O", "O", "O", "O", "O", "O", "O", "O", "O", "O", "O", "O", "In", "Al", "Al", "Al", "Al", "Ga", "Al", "Ga"], "cell": [[14.651088, 0.0, 0.0], [0.0, 3.005, 0.0], [3.422596, 0.0, 4.6356]], "positions": [[3.061523, 0.0, 1.093968], [10.711436, 1.5025, 0.920294], [13.019776, -0.0, 0.953497], [5.73129, 1.5025, 1.201959], [8.34418, -0.0, 1.187879], [15.372522, 1.5025, 1.263344], [10.072049, -0.0, 3.341979], [2.535779, 1.5025, 3.405126], [4.868585, 0.0, 3.73713], [12.549376, 1.5025, 3.644503], [14.825012, 0.0, 3.584198], [7.254256, 1.5025, 3.604043], [4.96872, 0.0, 0.012117], [12.364194, 1.5025, -0.038933], [13.20154, -0.0, 4.596352], [5.55043, 1.5025, 4.661536], [14.599445, -0.0, 1.779949], [7.444298, 1.5025, 1.753346], [3.312748, -0.0, 2.885083], [10.949687, 1.5025, 2.768632]]}}], "superlattice": {"thicknesses_A": {"β-Al₀.₅Ga₁.₅O₃": 13.9, "β-Al₁.₂₅In₀.₂₅Ga₀.₅O₃": 13.9}, "atoms_held": [1, 4, 7, 10, 13, 16, 19, 22, 25, 28, 31, 34, 37, 40, 43, 46, 49, 52, 55, 58, 61, 64, 67, 70, 73, 76, 79, 82, 85, 88, 91, 94, 97, 100, 103, 106, 109, 112, 115, 118], "structure_before_relaxing_A": {"symbols": ["O", "O", "O", "O", "O", "O", "O", "O", "O", "O", "O", "O", "O", "O", "O", "O", "O", "O", "O", "O", "O", "O", "O", "O", "O", "O", "O", "O", "O", "O", "O", "O", "O", "O", "O", "O", "Al", "Al", "Al", "Ga", "Ga", "Ga", "Al", "Al", "Al", "Ga", "Ga", "Ga", "Ga", "Ga", "Ga", "Ga", "Ga", "Ga", "Ga", "Ga", "Ga", "Ga", "Ga", "Ga", "O", "O", "O", "O", "O", "O", "O", "O", "O", "O", "O", "O", "O", "O", "O", "O", "O", "O", "O", "O", "O", "O", "O", "O", "O", "O", "O", "O", "O", "O", "O", "O", "O", "O", "O", "O", "In", "In", "In", "Al", "Al", "Al", "Al", "Al", "Al", "Al", "Al", "Al", "Al", "Al", "Al", "Ga", "Ga", "Ga", "Al", "Al", "Al", "Ga", "Ga", "Ga"], "cell": [[14.651088, 0.0, 0.0], [0.0, 3.005, 0.0], [5.853882, 0.0, 27.838692]], "positions": [[3.351406, 0.0, 0.984702], [6.7638, 0.0, 5.628666], [10.176194, 0.0, 10.27263], [10.549781, 1.5025, 1.005979], [13.962175, 1.5025, 5.649943], [2.723481, 1.5025, 10.293907], [12.964207, 0.0, 1.038994], [1.725513, 0.0, 5.682958], [5.137907, 0.0, 10.326922], [5.672717, 1.5025, 0.96142], [9.085111, 1.5025, 5.605384], [12.497505, 1.5025, 10.249348], [8.205158, 0.0, 1.191939], [11.617552, 0.0, 5.835903], [15.029946, 0.0, 10.479867], [0.860714, 1.5025, 1.222441], [4.273108, 1.5025, 5.866405], [7.685502, 1.5025, 10.510369], [9.858324, 0.0, 3.452025], [13.270718, 0.0, 8.095989], [16.683112, 0.0, 12.739953], [2.551681, 1.5025, 3.421522], [5.964075, 1.5025, 8.065486], [9.376469, 1.5025, 12.70945], [5.099276, 0.0, 3.60497], [8.51167, 0.0, 8.248934], [11.924064, 0.0, 12.892898], [12.390766, 1.5025, 3.682544], [15.80316, 1.5025, 8.326508], [4.564466, 1.5025, 12.970472], [14.712077, 0.0, 3.659261], [3.473383, 0.0, 8.303225], [6.885777, 0.0, 12.947189], [7.513702, 1.5025, 3.637985], [10.926096, 1.5025, 8.281949], [14.33849, 1.5025, 12.925913], [5.025661, 0.0, 0.001116], [8.438055, 0.0, 4.64508], [11.850449, 0.0, 9.289044], [12.294865, 1.5025, 0.021634], [1.056171, 1.5025, 4.665598], [4.468565, 1.5025, 9.309562], [13.037822, 0.0, 4.642848], [16.450216, 0.0, 9.286812], [5.211522, 0.0, 13.930776], [5.768618, 1.5025, 4.622329], [9.181012, 1.5025, 9.266293], [12.593406, 1.5025, 13.910257], [14.628962, 0.0, 1.798452], [3.390268, 0.0, 6.442416], [6.802662, 0.0, 11.08638], [7.321994, 1.5025, 1.771875], [10.734388, 1.5025, 6.415839], [14.146782, 1.5025, 11.059803], [3.434521, 0.0, 2.845512], [6.846915, 0.0, 7.489476], [10.259309, 0.0, 12.13344], [10.741488, 1.5025, 2.872089], [14.153882, 1.5025, 7.516053], [2.915188, 1.5025, 12.160017], [13.298705, 0.0, 15.02586], [16.721301, 0.0, 19.66146], [5.492809, 0.0, 24.29706], [6.29753, 1.5025, 14.852186], [9.720126, 1.5025, 19.487786], [13.142722, 1.5025, 24.123386], [8.60587, 0.0, 14.885389], [12.028466, 0.0, 19.520989], [15.451062, 0.0, 24.156589], [15.968472, 1.5025, 15.133851], [4.73998, 1.5025, 19.769451], [8.162576, 1.5025, 24.405051], [3.930274, 0.0, 15.119771], [7.35287, 0.0, 19.755371], [10.775466, 0.0, 24.390971], [10.958616, 1.5025, 15.195236], [14.381212, 1.5025, 19.830836], [17.803808, 1.5025, 24.466436], [5.658143, 0.0, 17.273871], [9.080739, 0.0, 21.909471], [12.503335, 0.0, 26.545071], [12.772961, 1.5025, 17.337018], [16.195557, 1.5025, 21.972618], [19.618153, 1.5025, 26.608218], [15.105767, 0.0, 17.669022], [18.528363, 0.0, 22.304622], [7.299871, 0.0, 26.940222], [8.13547, 1.5025, 17.576395], [11.558066, 1.5025, 22.211995], [14.980662, 1.5025, 26.847595], [10.411106, 0.0, 17.51609], [13.833702, 0.0, 22.15169], [17.256298, 0.0, 26.78729], [17.491438, 1.5025, 17.535935], [6.262946, 1.5025, 22.171535], [9.685542, 1.5025, 26.807135], [15.205902, 0.0, 13.944009], [3.97741, 0.0, 18.579609], [7.400006, 0.0, 23.215209], [7.950288, 1.5025, 13.892959], [11.372884, 1.5025, 18.528559], [14.79548, 1.5025, 23.164159], [8.787634, 0.0, 18.528244], [12.21023, 0.0, 23.163844], [15.632826, 0.0, 27.799444], [15.787612, 1.5025, 18.593428], [19.210208, 1.5025, 23.229028], [2.127834, 1.5025, 0.025936], [10.185539, 0.0, 15.711841], [13.608135, 0.0, 20.347441], [17.030731, 0.0, 24.983041], [17.68148, 1.5025, 15.685238], [6.452988, 1.5025, 20.320838], [9.875584, 1.5025, 24.956438], [13.54993, 0.0, 16.816975], [16.972526, 0.0, 21.452575], [5.744034, 0.0, 26.088175], [6.535781, 1.5025, 16.700524], [9.958377, 1.5025, 21.336124], [13.380973, 1.5025, 25.971724]]}, "structure_after_relaxing_A": {"symbols": ["O", "O", "O", "O", "O", "O", "O", "O", "O", "O", "O", "O", "O", "O", "O", "O", "O", "O", "O", "O", "O", "O", "O", "O", "O", "O", "O", "O", "O", "O", "O", "O", "O", "O", "O", "O", "Al", "Al", "Al", "Ga", "Ga", "Ga", "Al", "Al", "Al", "Ga", "Ga", "Ga", "Ga", "Ga", "Ga", "Ga", "Ga", "Ga", "Ga", "Ga", "Ga", "Ga", "Ga", "Ga", "O", "O", "O", "O", "O", "O", "O", "O", "O", "O", "O", "O", "O", "O", "O", "O", "O", "O", "O", "O", "O", "O", "O", "O", "O", "O", "O", "O", "O", "O", "O", "O", "O", "O", "O", "O", "In", "In", "In", "Al", "Al", "Al", "Al", "Al", "Al", "Al", "Al", "Al", "Al", "Al", "Al", "Ga", "Ga", "Ga", "Al", "Al", "Al", "Ga", "Ga", "Ga"], "cell": [[14.651088, 0.0, 0.0], [0.0, 3.005, 0.0], [5.853882, 0.0, 27.838692]], "positions": [[3.276521, 0.0, 0.941584], [6.7638, 0.0, 5.628666], [10.160215, 0.0, 10.274509], [10.554698, 1.5025, 0.981009], [13.962175, 1.5025, 5.649943], [2.737862, 1.5025, 10.250161], [12.974855, 0.0, 1.00121], [1.725513, 0.0, 5.682958], [5.122628, 0.0, 10.351903], [5.648386, 1.5025, 0.965877], [9.085111, 1.5025, 5.605384], [12.465383, 1.5025, 10.22658], [8.196523, 0.0, 1.172444], [11.617552, 0.0, 5.835903], [15.038296, 0.0, 10.500951], [0.902739, 1.5025, 1.213387], [4.273108, 1.5025, 5.866405], [7.665616, 1.5025, 10.485282], [9.854331, 0.0, 3.438568], [13.270718, 0.0, 8.095989], [16.923165, 0.0, 12.65594], [2.554565, 1.5025, 3.426157], [5.964075, 1.5025, 8.065486], [9.30703, 1.5025, 12.702968], [5.079123, 0.0, 3.589606], [8.51167, 0.0, 8.248934], [11.796814, 0.0, 12.978751], [12.381573, 1.5025, 3.679403], [15.80316, 1.5025, 8.326508], [4.721164, 1.5025, 12.962486], [14.708716, 0.0, 3.643976], [3.473383, 0.0, 8.303225], [7.00585, 0.0, 12.953092], [7.507079, 1.5025, 3.631006], [10.926096, 1.5025, 8.281949], [14.119306, 1.5025, 12.858359], [4.976383, 0.0, 0.018743], [8.438055, 0.0, 4.64508], [11.82892, 0.0, 9.269556], [12.298211, 1.5025, -0.0293], [1.056171, 1.5025, 4.665598], [4.473938, 1.5025, 9.281338], [13.037493, 0.0, 4.627884], [16.450216, 0.0, 9.286812], [5.350645, 0.0, 13.921978], [5.754725, 1.5025, 4.602289], [9.181012, 1.5025, 9.266293], [12.426459, 1.5025, 14.010491], [14.649248, 0.0, 1.766424], [3.390268, 0.0, 6.442416], [6.807583, 0.0, 11.09992], [7.313691, 1.5025, 1.760425], [10.734388, 1.5025, 6.415839], [14.107604, 1.5025, 11.003042], [3.409874, 0.0, 2.805588], [6.846915, 0.0, 7.489476], [10.189556, 0.0, 12.136972], [10.739729, 1.5025, 2.851484], [14.153882, 1.5025, 7.516053], [3.124098, 1.5025, 12.069777], [13.366353, 0.0, 15.067792], [16.721301, 0.0, 19.66146], [5.509969, 0.0, 24.297549], [6.287336, 1.5025, 14.883597], [9.720126, 1.5025, 19.487786], [13.12653, 1.5025, 24.169725], [8.591628, 0.0, 14.921196], [12.028466, 0.0, 19.520989], [15.459946, 0.0, 24.137301], [15.96407, 1.5025, 15.12684], [4.73998, 1.5025, 19.769451], [8.200988, 1.5025, 24.426113], [3.926207, 0.0, 15.144968], [7.35287, 0.0, 19.755371], [10.772014, 0.0, 24.362169], [10.91597, 1.5025, 15.221433], [14.381212, 1.5025, 19.830836], [17.815506, 1.5025, 24.486827], [5.66501, 0.0, 17.296141], [9.080739, 0.0, 21.909471], [12.267917, 0.0, 26.631068], [12.777753, 1.5025, 17.341812], [16.195557, 1.5025, 21.972618], [19.685201, 1.5025, 26.615205], [15.123602, 0.0, 17.687139], [18.528363, 0.0, 22.304622], [7.413617, 0.0, 26.876034], [8.148256, 1.5025, 17.577914], [11.558066, 1.5025, 22.211995], [14.823713, 1.5025, 26.863858], [10.416266, 0.0, 17.534074], [13.833702, 0.0, 22.15169], [17.131322, 0.0, 26.785137], [17.490603, 1.5025, 17.542887], [6.262946, 1.5025, 22.171535], [9.890347, 1.5025, 26.862821], [15.239449, 0.0, 13.906742], [3.97741, 0.0, 18.579609], [7.420446, 0.0, 23.232736], [7.942638, 1.5025, 13.940994], [11.372884, 1.5025, 18.528559], [14.792985, 1.5025, 23.187471], [8.789763, 0.0, 18.545409], [12.21023, 0.0, 23.163844], [15.487654, 0.0, 27.819003], [15.800947, 1.5025, 18.61252], [19.210208, 1.5025, 23.229028], [2.289368, 1.5025, -0.065788], [10.158426, 0.0, 15.749591], [13.608135, 0.0, 20.347441], [17.018216, 0.0, 24.974491], [17.668446, 1.5025, 15.693745], [6.452988, 1.5025, 20.320838], [9.921826, 1.5025, 24.998305], [13.574477, 0.0, 16.854721], [16.972526, 0.0, 21.452575], [5.810057, 0.0, 26.083863], [6.536847, 1.5025, 16.725923], [9.958377, 1.5025, 21.336124], [13.181503, 1.5025, 26.055557]]}}, "run_times": ["r²SCAN relaxation of a strained layer in the DFT code, 2 runs (20 atoms): 51 to 58 s each on 16 vCPUs (Intel Xeon).", "r²SCAN bands and permittivity of a strained layer in the DFT code, 2 runs (20 atoms): 56 to 63 s each on 16 vCPUs (Intel Xeon).", "r²SCAN, HSE06, dielectric-dependent hybrid and spin–orbit levels of a strained layer in the DFT code, 2 runs (20 atoms): 34 to 45 s each on 16 vCPUs (AMD EPYC).", "r²SCAN relaxation of the superlattice (120 atoms): 76 s on 16 vCPUs (AMD EPYC)."]}